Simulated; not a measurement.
{"formula": "ScSnNbO6", "space_group": "P4_2nm", "property": "Mössbauer parameters", "of": {"nucleus": "119Sn"}, "method": {"name": "r²SCAN", "program": "dft", "known_error": "In our tests its isomer shifts missed 27 measured ones by 0.12 mm/s on average, and its splittings were typically a quarter off, and too large for tin(II)."}, "notes": ["The parameters are for atoms at rest. Velocities are for the γ ray of 23.87 keV. The splitting has the sign of eQVzz, for the excited level's tabulated quadrupole moment Q of −132 mb (Stone, IAEA, INDC(NDS)-0833, 2021).", "The isomer shift is against CaSnO₃ or SnO₂, from the density at the nucleus by a straight line that is fitted to the measured shifts of 27 sites. How well it ranks similar crystals hasn't been tested.", "Spin–orbit coupling is left out, which can move the gradients at and beside Sn. In our tests it moved some heavy elements' by next to nothing, and Bi's in Bi₂Se₃ by over half.", "The remaining notes are on the crystal's structure and ground state.", "The gap in r²SCAN is typically 20 to 30% too narrow, by our tests."], "values": {"sites": {"Sn": {"isomer_shift_mm_per_s": 0.05, "quadrupole_splitting_mm_per_s": 0.37, "Vzz_1e21_V_per_m2": -4.42, "asymmetry": 0.0, "Vzz_axis": "along c"}}}, "structure": {"cell": {"a": 4.772, "c": 9.456}, "sites": [["Sc", "2a", 0, 0, 0], ["Sn", "2a", 0, 0, 0.3318], ["Nb", "2a", 0, 0, 0.668], ["O", "4c", 0.1896, 0.1896, 0.5033], ["O", "4c", 0.1944, 0.1944, 0.8227], ["O", "4c", 0.2032, 0.2032, 0.1692]], "relaxed_in": "r²SCAN", "starting_structure": "a calculated one from the Alexandria database"}, "ground_state": {"method": "r²SCAN", "program": "dft", "energy_above_hull_meV_per_atom": 47, "magnetic_order": "none"}, "notes_on_the_results": {"notes": ["By Löwdin's projections, Sn's valence shell holds 0.80 s and 1.45 p electrons, of which the p orbital along the axis of Vzz holds 0.50 electrons, and the two across it 0.48 each on average. These counts move charge from anions to cations, so they compare only between sites with like neighbours, and to about 0.03 electron. In our tests an imbalance of under 0.2 electron followed the gradient poorly. In a few test crystals an s electron was worth about +3.6 mm/s of shift, and a p electron −0.4."]}, "run_times": {"this_property": ["r²SCAN single point with electric field gradients (18 atoms, 192 k-points): 18 s on 4 vCPUs (AMD EPYC).", "r²SCAN single point (18 atoms, 192 k-points): 26 s on 4 vCPUs (AMD EPYC).", "Together these used 2.9 vCPU-minutes."]}}